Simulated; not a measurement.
{"formula": "Ba4SrO5", "space_group": "I4/m", "property": "point defect", "of": {"defect": "La on Sr's site"}, "method": {"name": "r²SCAN supercell at one k-point, searched from several starting structures in PBEsol, corrected for its size, and set against HSE06's band edges", "program": "VASP 6.6.1, with our DFT code for the band edges and the permittivity, and pydefect 0.10.1 for the correction", "known_error": "Twenty donors' levels were 0.15 eV from measured ones on average, but the seven deeper than 0.1 eV were 0.4 off and the worst 1.4; formation energies were 0.5 eV off for Schottky and Frenkel pairs, nearly all in halides, and a like calculation of neutral oxygen vacancies was 0.8 eV off."}, "notes": ["Charges from +1 to −1 were calculated, in a supercell of 50 atoms whose images lie 10.2 Å apart. There, at one mean-value k-point, away from Γ, VASP relaxed eight defect structures with PBEsol, and then, with r²SCAN, the best at each charge that the defect held. A relaxation stops, often at its first step in the second functional, once it is predicted to gain under 4 meV more in the first or 8 meV in the second, and that gain is counted. One that runs out of steps may have up to 50 meV left. The size correction (after Kumagai and Oba) uses a static permittivity of 44 to 67 by axis.", "The remaining notes are on the crystal's structure and ground state.", "The gap in r²SCAN is typically 20 to 30% too narrow, by our tests."], "caution": "Some of these results are doubtful; see the notes after them.", "values": {"host_band_gap_eV": 3.49, "stable_charges": [1, 0], "transition_levels": [{"charges": "+1/0", "above_valence_band_eV": 3.49, "below_conduction_band_eV": 0.0, "kind": "shallow donor"}], "formation_energy_with_fermi_level_at_valence_band_top_eV": {"+1": -3.56, "0": -0.07}, "formation_energy_with_fermi_level_in_mid_gap_eV": -1.81, "growth_for_these_energies": {"favours_the_defect": "most", "chemical_potentials_from_elements_at_0_K_eV": {"La": -1.06, "Sr": -0.49}, "in_equilibrium_with": ["the phases into which the crystal would decompose, in its place", "solid BaO from the Materials Project", "solid Ba₂O from our own calculations", "solid BaLa₂O₄ from the Materials Project"]}}, "structure": {"cell": {"a": 8.648, "c": 5.472}, "sites": [["Ba", "8h", 0.2024, 0.3985, 0], ["Sr", "2a", 0, 0, 0], ["O", "2b", 0, 0, 0.5], ["O", "8h", 0.0953, 0.7137, 0]], "relaxed_in": "r²SCAN", "starting_structure": "a calculated one from the Alexandria database"}, "ground_state": {"method": "r²SCAN", "program": "our DFT code", "energy_above_hull_meV_per_atom": 15, "magnetic_order": "none"}, "notes_on_the_results": {"notes": ["Aligned by the mean electrostatic potential, HSE06's valence-band top lies 0.73 eV below r²SCAN's, and its conduction-band bottom 0.29 eV above r²SCAN's, whose gap is 2.47 eV with the supercell's settings. Unless it is said below, a deep level stays put while those edges move, so its depth changes by that edge's shift.", "The level (+1/0) is shallow: no deeper state of its electron was found by a search that began in PBEsol, and a hydrogen-like model with a calculated band mass of 0.49 free-electron masses binds it by under 0.01 eV.", "At a charge of +1, it has 6 O at 2.48 to 2.51 Å, where Sr had 6 O at 2.61 to 2.74 Å.", "These energies put the crystal 15 meV per atom above its competing phases of other formulas, which is within the functional's error, so it is taken as level with them, which narrows the chemical potentials' range or fixes them.", "Where La has a partly filled d or f shell, its levels are less sure, since r²SCAN misplaces such a shell. At a charge of −1 the extra electrons spread widely from each of the search's usual starting structures that settled in PBEsol, whose conduction band lies too low. So four distorted starting structures were relaxed again at a k-point where that band lies 0.63 eV higher. None gave a settled structure with those electrons localised in the gap. A DX centre isn't ruled out.", "O₂ is taken as no richer than at 1000 K and 1 bar, and all else is at 0 K. When neutral it costs about nothing, so it mixes freely with the host.", "Only the nearest neighbours are listed, so longer bonds may be left out. HSE06 often makes so wide a gap too narrow, by a few tenths of an eV or, in the widest, by over 2 eV, so levels may lie further from one edge or both than is given, and one just inside the true gap may be missed. The edges' error also passes into the formation energies of charged states, and of those with a shallow or localised carrier."]}, "run_times": {"this_property": ["Our DFT code, r²SCAN single point (10 atoms, 45 k-points): 5 s on 4 vCPUs (AMD EPYC).", "Our DFT code, HSE06 single point with band energies (10 atoms, 45 k-points, bands at 2 k-points): 31 s on 16 vCPUs (AMD EPYC).", "Our DFT code, r²SCAN single point with band energies (10 atoms, 6×6×6 k-mesh, bands at 4 k-points): 8 s on 4 vCPUs (AMD EPYC).", "Our DFT code, r²SCAN DFPT Γ-point phonons, permittivity and Born charges with their ground state (10 atoms, 96 k-points, further k-points of its own for the field's response): 28 s on 16 vCPUs (AMD EPYC).", "pydefect, finite-size charge corrections, 7 runs: 2 to 3 s each on 4 vCPUs (AMD EPYC), summing to 20 s.", "Its runs, timed or not, include those on the perfect crystal, and any on an element, but not those behind its hull of competing phases."]}}